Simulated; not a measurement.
{"formula": "CaTaIr2", "space_group": "P4/mmm", "property": "orbital make-up of the electronic states", "method": {"name": "r²SCAN, with Löwdin's projections of the states", "program": "our DFT code", "known_error": "In our tests on 61 crystals, our DFT code and VASP agreed within 0.05 eV on a centre and 1 point on a share nine times in ten, but another choice of orbitals often changes a share by 10 to 60% of itself, and typically moves a centre by 0.1 eV, or by 0.3 for an early metal's d and 0.7 for a metal's p."}, "notes": ["Our DFT code projects the states on free atoms' orbitals, made orthogonal by Löwdin's method, and our own script averages over energy, so counts and shares are approximate.", "A shell's centre is the mean energy of the middle 80% of its filled states, over all its element's atoms, and its marks are the means around their 10% and 90% points. Its count includes its share of the bonds, so a formally empty shell has one too.", "Energies are from the Fermi level, and states are counted down to −12 eV, or −17 for Ta 5d. A shell may have gaps between its marks, so its centre is a mean and needn't be a level. Weight in a distant band can pull a mark far out, and the centre too.", "Densities of states are of both spins, and are converged to about 5%, except beside narrow peaks and in dips. Those at the Fermi level are averaged over about 0.1 eV, so beside a steep edge they take in its tail.", "The rest of the states lies in shells that aren't named, such as most elements' outer s, or in no orbital, as between the atoms. Most metals' empty p shells aren't projected on, so their neighbours' counts and shares take in part of that weight.", "The empty d shell of Ca is projected on for the shares, and not for the counts.", "The d shell of Ca is wide enough to take in part of the neighbours' states, so its weight at the Fermi level can be too high.", "These states are calculated without spin–orbit coupling, which would split Ir 5d and Ta 5d."], "values": {"filled_shells": {"Ta 5d": {"electrons_per_atom": 3.8, "centre_eV": -4.17, "lower_mark_eV": -6.0, "upper_mark_eV": -1.1}, "Ir 5d": {"electrons_per_atom": 8.1, "centre_eV": -3.2, "lower_mark_eV": -5.2, "upper_mark_eV": -1.5}}, "states_at_the_fermi_level_per_eV_per_atom": 0.51, "mean_states_per_eV_per_atom_in_ranges_from_the_fermi_level": {"−1.5 to 0 eV": 0.47, "−0.3 to 0 eV": 0.42, "0 to 0.3 eV": 0.64, "0 to 1.5 eV": 0.73}, "shares_at_the_fermi_level_percent": {"Ta 5d": 31, "Ir 5d": 31, "Ca 3d": 18, "the rest": 20}, "states_at_the_fermi_level_per_eV_per_atom_of_its_element": {"Ca 3d": 0.37, "Ta 5d": 0.63, "Ir 5d": 0.31}}, "structure": {"cell": {"a": 3.131, "c": 7.473}, "sites": [["Ca", "1a", 0, 0, 0], ["Ta", "1b", 0, 0, 0.5], ["Ir", "2h", 0.5, 0.5, 0.2977]], "relaxed_in": "r²SCAN", "starting_structure": "a calculated one from the Alexandria database"}, "ground_state": {"method": "r²SCAN", "program": "our DFT code", "energy_above_hull_meV_per_atom": 71, "magnetic_order": "none"}, "notes_on_the_results": {"notes": ["Within 1.5 eV of the Fermi level the density of states, per eV and atom and averaged over about 0.1 eV, is highest (0.99) at +0.95 eV. Within 1.5 eV of the Fermi level it is lowest (0.36) at −0.60 eV."]}, "run_times": {"this_property": ["Our DFT code, r²SCAN single point with density of states, 2 runs (4 atoms, 605 k-points, 3,969-point k-mesh for the density of states): 25 to 28 s each on 4 vCPUs (Intel Xeon).", "Of these, the runs added for the analysis of the shells (methods run: r²SCAN) used 1.7 vCPU-minutes.", "Of these, the runs added for the analysis of the Fermi level (methods run: r²SCAN) used 1.9 vCPU-minutes.", "A calculation may also rest on runs that weren't added for it."]}}